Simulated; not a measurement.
{"formula": "MgPdAu4", "space_group": "C2/m", "property": "orbital make-up of the electronic states", "method": {"name": "r²SCAN, with Löwdin's projections of the states", "program": "our DFT code", "known_error": "In our tests on 61 crystals, our DFT code and VASP agreed within 0.05 eV on a centre and 1 point on a share nine times in ten, but another choice of orbitals often changes a share by 10 to 60% of itself, and typically moves a centre by 0.1 eV, or by 0.3 for an early metal's d and 0.7 for a metal's p."}, "notes": ["Our DFT code projects the states on free atoms' orbitals, made orthogonal by Löwdin's method, and our own script averages over energy, so counts and shares are approximate.", "A shell's centre is the mean energy of the middle 80% of its filled states, over all its element's atoms, and its marks are the means around their 10% and 90% points. Its count includes its share of the bonds, so a formally empty shell has one too.", "Energies are from the Fermi level, and states are counted down to −12 eV. A shell may have gaps between its marks, so its centre is a mean and needn't be a level. Weight in a distant band can pull a mark far out, and the centre too.", "Densities of states are of both spins, and are converged to about 5%, except beside narrow peaks and in dips. Those at the Fermi level are averaged over about 0.1 eV, so beside a steep edge they take in its tail.", "These states are calculated without spin–orbit coupling, which would split Au 5d."], "caution": "Some of these results are doubtful; see the notes after them.", "structure": {"cell": {"a": 4.982, "b": 8.723, "c": 4.95, "beta": 109.61}, "sites": [["Mg", "2a", 0, 0, 0], ["Pd", "2d", 0, 0.5, 0.5], ["Au", "4g", 0, 0.3359, 0], ["Au", "4h", 0, 0.1641, 0.5]], "relaxed_in": "r²SCAN", "starting_structure": "a calculated one from the Alexandria database"}, "values": {"filled_shells": {"Pd 4d": {"electrons_per_atom": 9.5, "centre_eV": -2.41, "lower_mark_eV": -5.0, "upper_mark_eV": -1.1}, "Au 5d": {"electrons_per_atom": 9.8, "centre_eV": -4.54, "lower_mark_eV": -6.3, "upper_mark_eV": -2.5}}, "states_at_the_fermi_level_per_eV_per_atom": 0.28, "mean_states_per_eV_per_atom_in_ranges_from_the_fermi_level": {"−1.5 to 0 eV": 0.49, "−0.3 to 0 eV": 0.31, "0 to 0.3 eV": 0.28, "0 to 1.5 eV": 0.28}, "shares_at_the_fermi_level_percent": {"Au 5d": 18, "Pd 4d": 17, "the rest": 65}, "states_at_the_fermi_level_per_eV_per_atom_of_its_element": {"Pd 4d": 0.29, "Au 5d": 0.075}}, "ground_state": {"method": "r²SCAN", "program": "our DFT code", "energy_above_hull_meV_per_atom": 28, "magnetic_order": "none"}, "notes_on_the_results": {"notes": ["Within 1.5 eV of the Fermi level the density of states, per eV and atom and averaged over about 0.1 eV, is highest (0.96) at the lower end of that range. Within 1.5 eV of the Fermi level it is lowest (0.26) at the upper end of that range.", "The rest of the states lies in shells that aren't named, such as most elements' outer s, or in no orbital, as between the atoms. At the Fermi level it is so large that the named shells are a poor description. Most metals' empty p shells aren't projected on, so their neighbours' counts and shares take in part of that weight."]}, "run_times": {"this_property": ["Our DFT code, r²SCAN single point with density of states (6 atoms, 648 k-points, 3,584-point k-mesh for the density of states): 35 s on 16 vCPUs (AMD EPYC)."]}}